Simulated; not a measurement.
{"title": "A matched pair for the selective deposition of Al: AlHMe₂, with no inhibitor, on TiN(100) and on SiO₂", "precursor": "AlHMe₂ [hydridodimethylaluminium]", "co-reactant": "H₂ [hydrogen]", "series": ["Selective deposition: each precursor, with no inhibitor, on two surfaces. The first is bare TiN(100), and the second is amorphous SiO₂ with 4.1 OH per nm²"], "method": "Plane-wave PAW DFT, on periodic slabs. Learned potentials quenched any glass and proposed the poses and paths, and r²SCAN+rVV10 refined the lowest, so it gives the structures, bond lengths and charges. The other functionals' energies are single points on those structures, with hybrids only where the slab has a gap. A lower pose or path may exist, and only a few sorts of first reaction were searched.", "known_errors": "Such calculations failed our test of whether they predict a measured selectivity. A kinetic rule, which we fixed beforehand, turned their energies into a call of growth on one surface, on the other, or with no selectivity. It was right for 22 of 50 published cases (44%), where always saying “no selectivity” is right for 25. Of the 25 selective cases it got 6 and had 3 backwards, and it called 9 of the other 25 selective. Where all the functionals agreed it was right for 19 of 38. On 24 further cases it got 11, as does that same guess. This tests the slabs, the energies and that rule together, and says nothing of any one energy's accuracy. The simpler comparisons of rates that are given here weren't tested themselves, and neither they nor the methods' agreement should be read as a forecast of whether or where a film grows. Each surface is one small, ideal patch, which is taken to stay as it is. A rate is that of the most reactive site that was found, however scarce, so a face with few such sites can seem as reactive as one with many. Steps, grain boundaries, dirt, later reactions, the precursor's decomposition in the gas and the growth of nuclei are left out, so a ratio of first steps' rates isn't a film's selectivity. This method's transition states missed our check against measurements: r²SCAN+rVV10 put 18 of 19, mostly of small molecules on silicon and metals, lower against the gas than experiments do, and was off by 0.38 eV on average (76% of their mean size, or 3.7 decades in a rate at 250 °C), and rev-vdW-DF2 by 0.30 eV (59%). A second check judged r²SCAN+rVV10's mean errors by pass marks that we fixed beforehand. Its measurements are mostly of small molecules, and its desorptions mostly of weakly bound ones, near 200 K. The 55 free-energy barriers to desorption from metals were 22% off, mostly too high, which passes, but is no better than guessing one value for all (rev-vdW-DF2 was 30% off, mostly too low, and misses). Without Au and Ag r²SCAN+rVV10's error is 32%, which would miss. The 31 on bare oxides and graphite were 18% off, which passes (rev-vdW-DF2 was 29% off, and misses). The 20 prefactors of desorption were 1.5 decades off, mostly too high, which only just passes, but is no better than guessing one value for all. The 16 free-energy barriers to a first reaction on metals were 26% off, mostly too low, which misses (rev-vdW-DF2 was 26% off, mostly too low, and misses). The 14 free-energy barriers to a layer's decomposition on metals were 51% off, mostly too high, which misses, and is no better than guessing one value for all (rev-vdW-DF2 was 50% off, and misses). The worst was four times too high, in a perfect layer that left its fragments no free site, and 3 more layers gave no value. The 10 chances that a precursor reacts at a collision were 4.2 decades off, too high in 8, which misses, and is no better than guessing one value for all (rev-vdW-DF2 was 4.0 decades off, too high in 8, and misses). About half of those references are our estimates from the dose that saturates a face, whereas the calculation is for its best site. The 12 chances that H₂ or CH₄ reacts at a collision with a metal were 1.6 decades off, too high in 12, which passes (rev-vdW-DF2 was 1.0 decades off, too high in 10, and passes). The 43 full layers' densities were 27% off, which misses. On metals the outcome was right for 42 of 43 molecules that react on heating, and 18 of 27 that leave whole, which misses. Another 5 of its slowest cases hadn't ended. No rate was checked for a precursor of Mo, Ru or Hf, on a native oxide, or for any precursor on a layer. The SiO₂ slab isn't in its lowest form. The values here count from the slab as it was prepared, unless they say otherwise.", "definitions": "Energies are electronic ones, in eV, with no zero-point term. A binding energy, a top and a reaction energy count from the surface and the molecule apart, and are negative where they lie lower. A reaction's top is its highest saddle, or what stands in for one, and its products may lie higher still. Its barrier is that top above the whole molecule's bound state, as it's given. No barrier was searched between that state and the gas or a path's start, so the desorption barrier is taken as the binding's size. A reaction's values are those of the site where its path was followed, and its product may lie lower at another. A table of the fastest reaction's rates takes each method's own fastest at each temperature. A star marks what is bound to the surface, and ·H a molecule or ligand that has taken up a hydrogen.", "rates": {"about": "Rates are by transition-state theory, from each named method's energies on r²SCAN+rVV10's structures, with a value for each temperature. The spread is the range of the methods' logarithms. rev-vdW-DF2 and optB88-vdW are close kin, so their agreement shows little. Gases are ideal, with their translation, rigid rotation, symmetry number and spin. Calculated vibrations are r²SCAN+rVV10's harmonic ones, of the whole molecule and of the surface's light atoms that it engages. A small imaginary one counts as real, and any under 50 cm⁻¹ is raised to that. Estimated vibrations come from a rule of ours, which turns a gas's rigid motions into soft vibrations and is fitted to calculated ones, so their prefactors are only typical ones. On 919 calculated states, most of them outside that fit, it misses the free energy's thermal part by 12% on average (about 13-fold in a rate at 280 °C), and by far more with bulky ligands, so it's shifted to match a like calculated state where there is one. Every site is taken to cover 0.2 nm², to match the calculated one, to ignore its neighbours and to trap each molecule that strikes it while it's empty. Desorption follows from that by detailed balance. “At once” marks a constant over kT/h, about 10¹³ s⁻¹, where this theory fails and no spread is given. A reaction's rate is how fast an unreacted site is converted for good, if that were its only reaction. A product can fall back until its by-product leaves, or until a further step uses it up, which is assumed to take a second. Only the time that a site spends unreacted is counted, so a rate can exceed that step's. An H atom that splits off an arriving molecule on a metal is assumed not to return. The rate includes the wait for a molecule, so it can't exceed the collisions, and methods that all reach that limit may still differ on the barrier. Tunnelling, other conformers and a weakly bound molecule's free gliding are left out, so the spread isn't the whole error. These are single steps on an ideal face, and not rates of growth.", "celsius": [150, 250, 350], "pressures_Pa": {"precursor": 10, "co-reactant": 100}}, "surfaces": {"TiN(100)": {"is": "bare TiN(100)", "work_function_eV": {"r²SCAN+rVV10": 2.79}}, "SiO₂": {"is": "amorphous SiO₂ with 4.1 OH per nm²", "note": "This is one patch of 1.5 nm² of one glass, whose sites differ from each other and from other patches'. It has strained small rings, and hollows about 5 Å deep.", "slab's_band_edges_from_the_vacuum_eV": {"r²SCAN+rVV10": {"highest_filled": -8.15, "lowest_empty": -1.93}, "HSE06-D3(BJ)": {"highest_filled": -9.09, "lowest_empty": -1.75}}}}, "precursor_on_the_clean_surfaces": {"TiN(100)": {"cell": "1.16 nm², 104 atoms before the gas, 3×3 k-points and 510 eV", "whole_molecule": {"held_by": "1 bond between its Al and the face's N and 1 bond between its H and the face's Ti", "shortest_distances_Å": {"its Al to the face's N": 1.91, "its H to the face's Ti": 1.95}, "its_most_stretched_bond": "Al–H, by 6%", "bader_charge_of_the_bound_molecule_e": 0.07, "binding_energy_eV": {"r²SCAN+rVV10": -2.58, "rev-vdW-DF2": -2.23, "optB88-vdW": -2.31, "spread": "0.35 eV (14%)"}, "vibrations": "calculated", "desorption": {"log10_prefactor_per_second_at_250_C": 19.1, "log10_rate_constant_per_second": {"r²SCAN+rVV10": [-10.3, -4.6, -0.8], "rev-vdW-DF2": [-6.0, -1.2, 2.0], "optB88-vdW": [-7.0, -2.0, 1.3], "spread": [4.3, 3.4, 2.8]}}}, "fastest_reaction_by_r²SCAN+rVV10_at_250_C": {"equation": "AlHMe₂ → C₂H₆Al* + H*, by C–H scission, on the face's metal atoms", "doubts": ["Some of these results are doubtful; see the notes after them."], "sort": "scission of one of its C–H bonds on the face's metal atoms", "lengths_at_its_top_Å": {"C–H, parting": 1.79}, "bader_charge_of_the_gas's_atoms_at_its_end_e": -0.86, "barrier_eV": {"r²SCAN+rVV10": 1.84, "rev-vdW-DF2": 1.84, "optB88-vdW": 1.84, "spread": "0.00 eV (0%)"}, "top_eV": {"r²SCAN+rVV10": -0.74, "rev-vdW-DF2": -0.39, "optB88-vdW": -0.47, "spread": "0.35 eV (47%)"}, "reaction_energy_eV": {"r²SCAN+rVV10": -1.52, "rev-vdW-DF2": -0.99, "optB88-vdW": -1.16, "spread": "0.53 eV (35%)"}, "vibrations": "calculated", "log10_prefactor_per_second_at_250_C": 12.5, "notes_on_the_results": {"doubts": ["By r²SCAN+rVV10 at 250 °C its H could return within a second, so its rate holds only if that H is carried off."]}}, "log10_rate_of_the_fastest_reaction_per_site_per_second": {"r²SCAN+rVV10": [-4.0, -1.3], "rev-vdW-DF2": [-3.9, -1.3], "optB88-vdW": [-3.9, -1.3]}, "other_reactions": [{"equation": "AlHMe₂ → C₂H₆Al* + H*, by C–H scission, with the H going to the face's N", "r²SCAN+rVV10": {"top_eV": -1.03, "reaction_energy_eV": -1.17}, "notes_on_the_results": {"doubts": ["At 250 °C its product mostly falls back."]}}, {"equation": "AlHMe₂ → AlMe₂* + H*", "r²SCAN+rVV10": {"top_eV": -0.72, "reaction_energy_eV": -1.1}, "notes_on_the_results": {"doubts": ["At 250 °C its product mostly falls back."]}}]}, "SiO₂": {"cell": "1.45 nm², 101 atoms before the gas, 1×1 k-points and 540 eV", "doubts": ["Some of these results are doubtful; see the notes after them."], "whole_molecule": {"held_by": "1 bond between its Al and the face's O and 2 dihydrogen bonds between its H and the face's H", "shortest_distances_Å": {"its Al to the face's O": 1.94, "its H to the face's H": 1.74}, "its_most_stretched_bond": "Al–H, by 4%", "bader_charge_of_the_bound_molecule_e": 0.09, "binding_energy_eV": {"r²SCAN+rVV10": -1.38, "rev-vdW-DF2": -1.2, "optB88-vdW": -1.3, "HSE06-D3(BJ)": -1.37, "ωB97M-V": -1.26, "spread": "0.18 eV (13%)"}, "vibrations": "calculated", "desorption": {"log10_prefactor_per_second_at_250_C": 18.2, "log10_rate_constant_per_second": {"r²SCAN+rVV10": [2.8, 5.7, 7.7], "rev-vdW-DF2": [4.9, 7.5, 9.2], "optB88-vdW": [3.8, 6.5, 8.4], "HSE06-D3(BJ)": [3.0, 5.9, 7.9], "ωB97M-V": [4.2, 6.9, 8.7], "spread": [2.1, 1.8, 1.5]}}}, "fastest_reaction_by_r²SCAN+rVV10_at_250_C": {"equation": "O–H* + AlHMe₂ → O–AlHMe* + CH₄", "sort": "exchange of its Me with the face's O–H", "lengths_at_its_top_Å": {"O–H, parting": 1.11, "Al–C, parting": 2.05, "H–C, forming": 1.56, "Al–O, forming": 1.82}, "barrier_eV": {"r²SCAN+rVV10": 0.35, "rev-vdW-DF2": 0.34, "optB88-vdW": 0.38, "HSE06-D3(BJ)": 0.41, "ωB97M-V": 0.52, "spread": "0.18 eV (51%)"}, "top_eV": {"r²SCAN+rVV10": -1.03, "rev-vdW-DF2": -0.86, "optB88-vdW": -0.92, "HSE06-D3(BJ)": -0.95, "ωB97M-V": -0.74, "spread": "0.29 eV (28%)"}, "reaction_energy_with_the_by_product_in_the_gas_eV": {"r²SCAN+rVV10": -2.87, "rev-vdW-DF2": -2.67, "optB88-vdW": -2.78, "HSE06-D3(BJ)": -2.78, "ωB97M-V": -2.77, "spread": "0.20 eV (7%)"}, "desorption_barrier_of_the_by_product_eV": "The products lie under 0.1 eV higher apart than where the path ended, which may be a strained state.", "vibrations": "calculated", "log10_prefactor_per_second_at_250_C": 12.4}, "log10_rate_of_the_fastest_reaction_per_site_per_second": {"r²SCAN+rVV10": [4.5, 4.5, 4.4], "rev-vdW-DF2": [4.5, 4.5, 4.4], "optB88-vdW": [4.5, 4.5, 4.4], "HSE06-D3(BJ)": [4.5, 4.5, 4.4], "ωB97M-V": [4.5, 4.5, 4.3], "spread": [0.0, 0.0, 0.1]}, "other_reactions": [{"equation": "AlHMe₂ → AlC₂H₆* + H*", "r²SCAN+rVV10": {"top_eV": -0.18, "reaction_energy_eV": -2.22}}, {"equation": "O–H* + AlHMe₂ → O–AlMe₂* + H₂", "notes_on_the_results": {"doubts": ["No path was found."]}}], "notes_on_the_results": {"doubts": ["No result was reached for exchange of its H with the face's O–H, which might be fast."]}}}, "co_reactant_on_the_clean_surface": {"TiN(100)": {"cell": "1.16 nm², 104 atoms before the gas, 3×3 k-points and 510 eV", "whole_molecule": {"held_by": "no bond or hydrogen bond, going by distances", "shortest_distances_Å": {"its H to the face's Ti": 2.24}, "bader_charge_of_the_bound_molecule_e": -0.02, "binding_energy_eV": {"r²SCAN+rVV10": -0.18, "rev-vdW-DF2": -0.12, "optB88-vdW": -0.13, "spread": "0.06 eV (33%)"}, "vibrations": "calculated", "desorption": {"log10_rate_constant_per_second": {"r²SCAN+rVV10": ["at once", "at once", "at once"], "rev-vdW-DF2": ["at once", "at once", "at once"], "optB88-vdW": ["at once", "at once", "at once"]}}}, "fastest_reaction_by_r²SCAN+rVV10_at_250_C": {"equation": "H₂ → H* + H*, on the face's metal atoms", "doubts": ["Some of these results are doubtful; see the notes after them."], "sort": "scission of its H–H bond on the face's metal atoms", "lengths_at_its_top_Å": {"H–H, parting": 1.4}, "bader_charge_of_the_gas's_atoms_at_its_end_e": -1.01, "barrier_eV": {"r²SCAN+rVV10": 1.18, "rev-vdW-DF2": 1.27, "optB88-vdW": 1.26, "spread": "0.09 eV (8%)"}, "top_eV": {"r²SCAN+rVV10": 1.01, "rev-vdW-DF2": 1.16, "optB88-vdW": 1.13, "spread": "0.15 eV (15%)"}, "reaction_energy_eV": {"r²SCAN+rVV10": 0.34, "rev-vdW-DF2": 0.64, "optB88-vdW": 0.52, "spread": "0.30 eV (88%)"}, "vibrations": "calculated", "log10_prefactor_per_second_at_250_C": 12.2, "notes_on_the_results": {"doubts": ["By r²SCAN+rVV10 at 250 °C its H could return within a second, so its rate holds only if that H is carried off."]}}, "log10_rate_of_the_fastest_reaction_per_site_per_second": {"r²SCAN+rVV10": [-7.3, -5.1, -3.6], "rev-vdW-DF2": [-9.1, -6.6, -4.8], "optB88-vdW": [-8.8, -6.3, -4.6], "spread": [1.8, 1.5, 1.2]}, "other_reactions": [{"equation": "H₂ → H* + H*, with one H going to the face's N", "r²SCAN+rVV10": {"top_eV": 0.68, "reaction_energy_eV": 0.59}, "notes_on_the_results": {"doubts": ["At 250 °C its product mostly falls back."]}}]}}, "comparison": {"about": "These are calculated steps on ideal slabs, and no forecast of whether or where a film grows, even where the methods agree. A rule that we built on such steps called 22 of 50 published cases of selective deposition rightly (44%), where always saying “no selectivity” gets 25. What follows comes from the same states as the rates above. The precursor's uptake is how often an empty site gains it for at least a second. Where the bound molecule stays that long, every collision is assumed to count, less any that a calculated saddle before that state turns back. Otherwise it's the collisions times the chance of its likeliest reaction that leaves its central atom there. It has a range where a product can fall back or carry that atom off, or where the whole molecule, if it ignored its neighbours, would fill most sites but leaves within a second, as the further step that uses that state up takes a second or no time. Where r²SCAN+rVV10 has a by-product leave within that second, its calculated exit is the further step, and gives no range.", "log10_of_the_precursor's_uptake_on_TiN(100)_over_that_on_SiO₂": {"r²SCAN+rVV10": [0.0, 0.0, 0.0], "rev-vdW-DF2": [0.0, 0.0, "-3.3 to 0.0"], "optB88-vdW": [0.0, 0.0, "-2.6 to 0.0"], "spread": [0.0, 0.0, 3.3]}, "at_250_C": "By r²SCAN+rVV10, on TiN(100) the precursor binds by 2.6 eV and stays, and is assumed to be taken up at every collision, which is an upper limit, as any barrier on its way in is left out. On SiO₂ the precursor is taken up by reacting (O–H* + AlHMe₂ → O–AlHMe* + CH₄), at about 10^4 s⁻¹. Its calculated uptake is within tenfold on the two by all 3 methods. It's over 1 s⁻¹ on both by all 3 methods."}, "run_times": {"about": "Measured hours of all the calculations that this pair draws on, most of which other records share. A card is a GPU.", "programs": ["dft", "dft", "PET-MAD-S 1.6.0", "simple-dftd3 1.7"], "r²SCAN+rVV10": {"core_hours": 410.35}, "rev-vdW-DF2": {"core_hours": 44.86}, "optB88-vdW": {"core_hours": 44.12}, "HSE06-D3(BJ)": {"core_hours": 20.49}, "ωB97M-V": {"core_hours": 41.68, "card_hours": 0.01}, "searches, and other runs": {"core_hours": 163.97, "card_hours": 0.07}}}